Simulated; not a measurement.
{"formula": "Fe7Ge", "space_group": "I4/mmm", "property": "electric field gradients and quadrupole couplings", "method": {"name": "r²SCAN", "program": "dft", "known_error": "In our tests on 74 crystals, none a known magnet or with a U, 83 quadrupole couplings lay typically 10% from the measured ones, but small ones can be far off, and in four salts with nearly degenerate d orbitals Fe's Mössbauer splittings were mostly 1.6 to 3 times too large."}, "notes": ["The gradients are for atoms at rest. Vzz is the tensor's principal value of largest size. A coupling is the size of eQVzz/h, for the isotope's tabulated quadrupole moment Q (Stone, IAEA, INDC(NDS)-0833, 2021). A site's number counts its element's sites in the structure's order.", "The gradients are those of the magnetic state, whose order, uneven filling of the orbitals or slight distortion can give a site a gradient or an asymmetry that the structure's symmetry forbids. Where it makes a site's atoms differ, the largest is given. An NQR line leaves out the hyperfine field of that order, which would split it.", "The remaining notes are on the crystal's structure and ground state.", "r²SCAN puts the magnetic metals Cr, Fe and Co too low in energy beside many of their compounds, so one that has been made can seem unstable, most of all where that element is among its competing phases.", "r²SCAN can give a metal moments that are too large, or that the real one lacks, and can choose the wrong order."], "caution": "Some of these results are doubtful; see the notes after them.", "structure": {"cell": {"a": 3.524, "c": 15.64}, "sites": [["Fe", "2a", 0, 0, 0], ["Fe", "4e", 0, 0, 0.2478], ["Fe", "8g", 0, 0.5, 0.1233], ["Ge", "2b", 0, 0, 0.5]], "relaxed_in": "r²SCAN", "starting_structure": "a calculated one from the Alexandria database"}, "values": {"sites": {"Fe1": {"Vzz_1e21_V_per_m2": -8.48, "asymmetry": 0.0}, "Fe2": {"Vzz_1e21_V_per_m2": 0.44, "asymmetry": 0.0}, "Fe3": {"Vzz_1e21_V_per_m2": -3.31, "asymmetry": 0.15}, "Ge": {"Vzz_1e21_V_per_m2": 0.7, "asymmetry": 0.0, "Vzz_axis": "along c", "isotope": "73Ge", "quadrupole_coupling_size_MHz": 3.3, "highest_NQR_line_MHz": 0.55}}}, "ground_state": {"method": "r²SCAN", "program": "dft", "energy_above_hull_meV_per_atom": 66, "magnetic_order": "ferromagnetic"}, "notes_on_the_results": {"notes": ["By Löwdin's projections, Ge's p orbital along the axis of Vzz holds 1.18 electrons, and the two across it 1.12 each on average. These counts move charge from anions to cations, so they compare only between sites with like neighbours, and to about 0.03 electron. In our tests an imbalance of under 0.2 electron followed the gradient poorly.", "At Fe1, Fe2 and Fe3, a coarser mesh of k-points may change the gradient by up to a quarter, or by 0.04 × 10²¹ V/m² where it is small."]}, "run_times": {"this_property": ["r²SCAN single point with electric field gradients, 2 runs (8 atoms, spin-polarised): 33 s (1,944 k-points) and 81 s (4,608 k-points) on 16 vCPUs (AMD EPYC).", "r²SCAN single point (8 atoms, 1,125 k-points, spin-polarised): 92 s on 4 vCPUs (AMD EPYC).", "Together these used 37 vCPU-minutes."]}}